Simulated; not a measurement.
{"formula": "Na2HgPb", "space_group": "Cmcm", "property": "plasma frequency and Fermi velocity", "method": {"name": "r²SCAN", "program": "The DFT code and BoltzTraP2 26.3.1", "known_error": "In our tests on 28 metals, its plasma frequencies missed the measured ones by 13% in the median and were mostly too high, most of all in the magnets Fe and FeSn, at 1.7 and 2.6 times the measured."}, "notes": ["BoltzTraP2 interpolated the bands from 2704 irreducible k-points. The sums over the Fermi surface are at 300 K, without spin–orbit coupling. The plasma frequency is Drude's, unscreened. All electrons are taken to have one mean free path λ, which isn't calculated. Correlations that make electrons heavier are left out.", "The remaining notes are on the crystal's structure and ground state.", "A real form can lie above another if it is made at high pressure or temperature. DFT can also misrank two forms, as r²SCAN puts rutile above anatase, and hcp Co above bcc."], "structure": {"cell": {"a": 9.658, "b": 7.893, "c": 6.041}, "sites": [["Na", "8g", 0.1836, 0.3355, 0.25], ["Hg", "4a", 0, 0, 0], ["Pb", "4c", 0, 0.6816, 0.25]], "relaxed_in": "r²SCAN", "starting_structure": "a calculated one from the Materials Project"}, "values": {"plasma_frequency_eV": 2.16, "rms_fermi_velocity_1e5_m_per_s": 4.73, "resistivity_times_mean_free_path_1e-16_ohm_m2": 55.4, "lowest_plasma_frequency_eV": 1.07, "highest_plasma_frequency_eV": 2.63, "resistivity_times_mean_free_path_along_best_axis_1e-16_ohm_m2": 39.7, "resistivity_times_mean_free_path_along_worst_axis_1e-16_ohm_m2": 176}, "ground_state": {"method": "r²SCAN", "program": "dft", "energy_above_hull_meV_per_atom": 24, "magnetic_order": "none"}, "notes_on_the_results": {"notes": ["The plasma frequency is 2.63 eV along c, 2.44 along b and 1.07 along a, with a root mean square of 2.16. On their own k-mesh, these sums have 0.23 states per eV and atom at the Fermi level.", "The resistivity times λ is 39.7 × 10⁻¹⁶ Ω m² along c, 42.9 along b and 176 along a, with a harmonic mean of 55.4.", "The remaining notes are on the crystal's structure and ground state.", "Another structure of this formula, one built by analogy with a form of Na₂CdPb, in space group F-43m, lies 7 meV per atom below the crystal."]}, "run_times": {"this_property": ["r²SCAN single point with band energies (8 atoms, 200 k-points, bands at 64 k-points): 18 s on 4 vCPUs (AMD EPYC).", "r²SCAN single point with band energies, 8 runs (8 atoms, 200 k-points): from 10 s (bands at 175 k-points) to 43 s (bands at 2,704 k-points) on 16 vCPUs (AMD EPYC), summing to 2.3 min.", "BoltzTraP2, band interpolation and Boltzmann transport, 5 runs (8 atoms, 4 bands): from 5 s (64 irreducible k-points) to 53 s (2,704 irreducible k-points) on 4 vCPUs (Intel Xeon), summing to 82 s.", "Together these used 44 vCPU-minutes."]}}